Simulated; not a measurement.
{"defect": "Al in place of Ta", "place": "10.0 Å from the electrode's outer plane at interface 1, in the amorphous Ta₂O₅", "stack": "amorphous Ta₂O₅ between TiN(001) electrodes with 5.2 more O per nm²", "series": ["Al in place of the oxide's cation, in a stack of amorphous Ta₂O₅ between TiN(001) electrodes with 5.2 more O per nm², by its depth", "Impurities in place of the oxide's cation in the middle of the oxide, in a stack of amorphous Ta₂O₅ between TiN(001) electrodes with 5.2 more O per nm², by the element", "Al in place of the oxide's cation in the middle of the oxide, for amorphous Ta₂O₅ between electrodes, by the electrode"], "model": "The clean cell has 282 atoms and an area of 116 Å², with sides of 10.8 and 10.8 Å. It repeats the electrode and the oxide with no vacuum, so it's a shorted capacitor with two interfaces, whose outer planes of metal are 21.3 Å apart. The electrode is 5 atomic planes of rock-salt TiN(001). It has r²SCAN's lattice. The oxide has 6 O atoms beyond its formula for each interface. So thin a glass lies partly in layers along the electrodes. The learned potential PET-MAD melted the oxide and cooled it over 19 ps to its bulk's density, with springs that kept the electrode whole and the layers from mixing. r²SCAN took the lowest of 3 such stacks, tried 28 local disturbances on it (none of the last round lowered it by over 0.06 eV), and relaxed its atoms and period. It is one model, and a real interface has many structures. A barrier comes from a straight line through the oxide's inner potentials, extended towards the metal, though in a glass they can bend. ", "method": "Plane-wave PAW DFT, with waves that fade out about a cutoff of 510 eV and end at 561, a shifted 2×2×1 k-mesh and 0.2 eV of Gaussian smearing, extrapolated to none. The meta-GGA r²SCAN and the screened hybrid HSE06 each relaxed all the atoms, and the meta-GGA LAK is a single point on r²SCAN's structures. Each functional's last run had a search for lower electronic states, and a free spin unless a note says otherwise. A hybrid gives the oxide the widest gap of these, and is the least suited to the metal. The learned potential PET-MAD relaxed 11 starts at this site. r²SCAN relaxed 3 of the resulting forms, and then the lowest with its ions moved as for a higher and a lower charge. HSE06 began from r²SCAN's lowest, from any near rival of another charge, and with those moves if a level lay near the Fermi level. Before r²SCAN's lowest form was chosen, another learned potential relaxed 64 distortions of the best so far, which gave no new form to try. The lattice is the clean stack's. Every formation energy includes r²SCAN's step to a 4×4×1 mesh, which is −0.13 eV. The oxide's band edges are its bulk's in the same functional, lined up by the potential at its inner atoms. A glass's lie in the tails of its bands. The cell is neutral, so any charge on the defect comes from the electrodes, whose Fermi level sets it. Every value is for this cell's 8.6 × 10¹³ defects per cm², with no correction to a lone defect. Inside the oxide that density favours smaller charges, lowers a positive defect's levels and raises a negative one's. No value has vibrations or temperature.", "known_errors": "Against 10 measured barriers for electrons, in stacks with stoichiometric interfaces, HSE06 was 1.34 eV off on average (42% of their size), mostly too low. That failed our check, as it did no better between like cases than predicting no change. Against 8 measured barriers for electrons, in stacks with oxidised interfaces, HSE06 was 0.80 eV off on average (25% of their size), mostly too low. That failed our check, as it did no better between like cases than predicting no change. A defect's shift of the barrier had the measured sign in 9 of 9 cases in HSE06, as a median over sites, though 7 of those medians were under 0.1 eV. No formation energy or size of a shift was checked. Where this model's barriers differ from a real gate's, a defect inside the oxide can take another charge there, and its energy differs by about its charge times that. In r²SCAN, doubling the cell's area (at one k-point) lowered the formation energies of charged defects inside the oxide by 0.07 to 0.21 eV in HfO₂ (four cases, averaging 3.5% of their mean size) and by 0.4 to 0.5 eV in SiO₂ (three, 23%). It moved two in amorphous Al₂O₃ by −0.1 and +0.7 eV, the second of which had rebuilt the small cell's glass, and two at an interface by up to 0.06 eV. A harder search, from other random starts, agreed within 0.02 eV in 22 of 23 sampled cases, and lowered one O vacancy in a glass by 1.4 eV (23%). Both used only PET-MAD. Further starts from another learned potential lowered 5 of 50 cases by over 0.1 eV, by a median of 0.4 eV (19%) and up to 4.8, and the method says whether this case had those. No search annealed, so a lower form can still be missed, above all in a glass.", "notes": ["In HSE06 and r²SCAN the bonding also changed over 5 Å from the defect (Ta162–O233, Ta202–O239 and Ta202–O276), which is particular to this model, and the bands' shifts include that dipole.", "By a continuum model that is good to about a factor of two, with a charge of −2 its periodic copies raise the formation energy by roughly 0.2 eV, against a lone defect's between the same electrodes."], "conventions": "A formation energy exchanges atoms with fcc Al and bcc Ta. A solid element has its r²SCAN structure and no spin, and a hybrid's energy for a metal is a doubtful zero. Edges and peaks count from the Fermi level, and the near atoms' places from the defect, with z rising through the oxide from interface 1 to 2. The barrier runs from the Fermi level to the oxide's conduction edge, and HSE06's is for its own relaxed stack. The bands' shift fades towards a far electrode because the two are shorted. A peak is one in the density of Kohn–Sham states on the oxide's atoms near the defect, between −5 and +2.8 eV, and isn't a charge transition level. An orbital of both spins that lay wholly on those atoms would count as two states. The defect's charge state counts from the clean site, and is inferred from the count of electrons, the spin and the electrode's gain of Bader electrons, where those agree. Other charge states are given if they were found within 0.7 eV in r²SCAN, or 0.35 in HSE06. The electrode's gain is a tenth to four fifths of the charge, since the oxide's polarisation offsets part of it, and its outer layer can take part.", "the_site_in_the_clean_stack_in_r²SCAN": [{"atom": "Ta160", "bonds_angstrom": ["O 1.92", "O 1.96", "O 2.01", "O 2.10", "O 2.12", "O 2.17", "O 2.18"], "bader_charge": 3.07}], "formation_energy_eV": {"HSE06": 1.47, "LAK": 1.44, "r²SCAN": 1.48}, "inferred_charge_state": {"HSE06": "−2", "LAK": "−2", "r²SCAN": "−2"}, "electron_barrier_of_the_clean_interface_eV": {"HSE06": 1.32, "LAK": 1.17, "r²SCAN": 1.09}, "agreement_of_the_functionals": {"formation_energy": "the same sign in all, with a spread of 0.04 eV, or 3% of its mean size"}, "relaxed_structure": {"HSE06": {"bonds_angstrom": {"Al283": {"O188": 1.81, "O241": 1.82, "O208": 1.83, "O246": 1.89, "O144": 2.09}}, "new_bonds_between_host_atoms_angstrom": {"Ta162–O233": 2.3, "Ta202–O239": 2.39}, "broken_bonds_angstrom": {"Ta202–O276": 2.79}, "largest_move_of_a_host_atom_angstrom": {"within 5 Å": 0.49, "beyond": 0.48}, "near_atoms_angstrom": {"Al283": [0.0, 0.0, 0.0], "O188": [-1.59, -0.62, -0.59], "O241": [0.91, 0.11, -1.57], "O208": [1.16, 0.06, 1.42], "O246": [-0.79, 1.72, 0.08], "O144": [0.77, -1.93, -0.21], "O158": [-1.72, 0.47, 2.15], "O152": [-1.16, -1.92, 2.17], "Ta153": [2.02, -1.7, -1.75], "Ta151": [0.12, -3.07, 1.42], "O258": [-0.25, 2.21, -2.58], "Ta135": [-3.05, -0.17, -1.56], "Ta223": [-2.18, 2.24, 1.63], "O132": [3.38, -0.8, -0.64], "Ta204": [-1.47, 2.97, -1.3], "Ta262": [1.19, 1.19, -3.23], "Ta253": [2.14, -0.38, 2.92]}}, "r²SCAN": {"bonds_angstrom": {"Al283": {"O188": 1.81, "O241": 1.81, "O208": 1.82, "O246": 1.89, "O144": 2.1}}, "new_bonds_between_host_atoms_angstrom": {"Ta162–O233": 2.3, "Ta202–O239": 2.33}, "largest_move_of_a_host_atom_angstrom": {"within 5 Å": 0.49, "beyond": 0.54}}}, "other_minima_without_the_electronic_search": {"r²SCAN": [{"eV_higher": 0.41, "bonded_to": "five O"}]}, "electrons": {"HSE06": {"oxide_edges_nearest_the_defect_in_the_clean_stack_eV": {"valence": -3.22, "conduction": 1.56}, "those_edges_as_the_layer_of_defects_shifts_them_eV": {"valence": -2.69, "conduction": 2.09}, "peaks_that_it_adds_in_that_gap": "none found", "bader_electrons_gained_by_the_electrode": -0.56, "bader_charges": {"Al283": 2.59, "O188": -1.31, "O241": -1.42, "O208": -1.36, "O246": -1.39, "O144": -1.35}, "their_changes_from_the_clean_stack": {"O188": -0.1, "O241": -0.11, "O208": -0.11, "O246": -0.1, "O144": -0.05}, "spin_on_the_near_atoms_muB": 0.0, "shift_of_the_oxide's_bands_eV_by_distance_from_that_interface": {"4 Å": 0.3, "7 Å": 0.44, "11 Å": 0.55, "14 Å": 0.52, "17 Å": 0.27}}, "LAK": {"oxide_edges_nearest_the_defect_in_the_clean_stack_eV": {"valence": -2.47, "conduction": 1.44}, "those_edges_as_the_layer_of_defects_shifts_them_eV": {"valence": -2.07, "conduction": 1.84}, "peaks_that_it_adds_in_that_gap": "none found", "bader_electrons_gained_by_the_electrode": -0.6, "bader_charges": {"Al283": 2.61, "O188": -1.32, "O241": -1.42, "O208": -1.37, "O246": -1.4, "O144": -1.34}, "their_changes_from_the_clean_stack": {"O188": -0.1, "O241": -0.11, "O208": -0.12, "O246": -0.1, "O144": -0.05}, "spin_on_the_near_atoms_muB": 0.0, "shift_of_the_oxide's_bands_eV_by_distance_from_that_interface": {"4 Å": 0.32, "7 Å": 0.38, "11 Å": 0.45, "14 Å": 0.46, "17 Å": 0.23}}, "r²SCAN": {"oxide_edges_nearest_the_defect_in_the_clean_stack_eV": {"valence": -2.37, "conduction": 1.35}, "those_edges_as_the_layer_of_defects_shifts_them_eV": {"valence": -1.99, "conduction": 1.73}, "peaks_that_it_adds_in_that_gap": "none found", "bader_electrons_gained_by_the_electrode": -0.57, "bader_charges": {"Al283": 2.6, "O188": -1.3, "O241": -1.4, "O208": -1.34, "O246": -1.37, "O144": -1.32}, "their_changes_from_the_clean_stack": {"O188": -0.11, "O241": -0.12, "O208": -0.13, "O246": -0.1, "O144": -0.05}, "spin_on_the_near_atoms_muB": 0.0, "shift_of_the_oxide's_bands_eV_by_distance_from_that_interface": {"4 Å": 0.31, "7 Å": 0.35, "11 Å": 0.42, "14 Å": 0.44, "17 Å": 0.22}}}, "run_times": ["search of the defect's forms with the learned potential PET-MAD (282 atoms): 264 s on 16 vCPUs (AMD EPYC).", "relaxation with r²SCAN, 2 runs (282 atoms): 140 to 1,369 s each on 16 vCPUs (AMD EPYC, Intel Xeon).", "single point with r²SCAN, 4 runs (282 atoms): 389 to 1,418 s each on 32 vCPUs (AMD EPYC, AMD EPYC 9755, Intel Xeon).", "relaxation with r²SCAN, 5 runs (282 atoms): 1,036 to 2,466 s each on 32 vCPUs (AMD EPYC 9755, Intel Xeon).", "relaxations with a learned potential, and not DFT (282 atoms): 13 s on one shared H100.", "single point with HSE06, 2 runs (282 atoms): 228 to 238 s each on one H200.", "relaxation with HSE06 (282 atoms): 58 s on one H200.", "relaxation with HSE06 (282 atoms): 2,825 s on 60 vCPUs (Intel Xeon).", "run in the DFT code that needed a larger machine (282 atoms): 3,189 s on 60 vCPUs (Intel Xeon).", "single point with HSE06 (282 atoms): 240 s on one H100.", "relaxation with HSE06 (282 atoms): 56 s on one H100.", "single point with LAK, 2 runs (282 atoms): 669 to 1,844 s each on 32 vCPUs (AMD EPYC, AMD EPYC 9755)."]}